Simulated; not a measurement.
{"formula": "Cu2ZrF8", "space_group": "I222", "property": "Bader charges", "method": {"name": "r²SCAN+U (U = 3 eV on Cu), with Bader's analysis of the density", "program": "our DFT code", "known_error": "In our tests on over 100 crystals, our DFT code's and VASP's mean charges of an element differed by 0.01 e in the median, and by about 0.3 e at most, in perchlorates, where our DFT code's match a calculation with all the electrons."}, "notes": ["A Bader charge is not an oxidation state: in a salt it's usually smaller, and in an alloy it also counts how the atoms share the space.", "Our own script averages the atoms' charges, and gives any maximum of the density on a bond between two like atoms of a non-metal or metalloid to those atoms.", "The remaining notes are on the crystal's structure and ground state.", "In our tests on five chlorides and bromides, the gap in r²SCAN with a U was up to 1.5 eV too narrow. We have tested no fluoride, whose gap may be several eV too narrow.", "r²SCAN+U can choose the wrong magnetic order, or give one to a crystal that really has none."], "structure": {"cell": {"a": 5.043, "b": 5.401, "c": 9.962}, "sites": [["Cu", "4i", 0, 0, 0.2784], ["Zr", "2b", 0.5, 0, 0], ["F", "8k", 0.184, 0.1953, 0.5931], ["F", "8k", 0.2314, 0.1391, 0.8534]], "relaxed_in": "r²SCAN+U (U = 3 eV on Cu)", "starting_structure": "a calculated one from the Alexandria database"}, "values": {"mean_charges_e": {"Cu": 1.46, "Zr": 2.91, "F": -0.73}, "mean_basin_volumes_Å3": {"Cu": 9.7, "Zr": 9.3, "F": 13.2}}, "ground_state": {"method": "r²SCAN+U", "program": "our DFT code", "energy_above_hull_meV_per_atom": 37, "magnetic_order": "antiferromagnetic"}, "run_times": {"this_property": ["Our DFT code, r²SCAN+U single point with Bader charges (22 atoms, 150 k-points, spin-polarised): 43 s on 16 vCPUs (AMD EPYC)."]}}